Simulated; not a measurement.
{"formula": "Ca2GeO4", "space_group": "Pnma", "property": "Bader charges", "method": {"name": "r²SCAN, with Bader's analysis of the density", "program": "our DFT code", "known_error": "In our tests on over 100 crystals, our DFT code's and VASP's mean charges of an element differed by 0.01 e in the median, and by about 0.3 e at most, in perchlorates, where our DFT code's match a calculation with all the electrons."}, "notes": ["A Bader charge is not an oxidation state: in a salt it's usually smaller, and in an alloy it also counts how the atoms share the space.", "Our own script averages the atoms' charges, and gives any maximum of the density on a bond between two like atoms of a non-metal or metalloid to those atoms.", "The remaining notes are on the crystal's structure and ground state.", "The gap in r²SCAN is typically 20 to 30% too narrow, by our tests."], "caution": "The crystal's structure or ground state is in some doubt; see the notes after the results.", "values": {"mean_charges_e": {"Ca": 1.61, "Ge": 2.38, "O": -1.4}, "mean_basin_volumes_Å3": {"Ca": 12.2, "Ge": 8.3, "O": 17.1}}, "structure": {"cell": {"a": 11.388, "b": 6.777, "c": 5.238}, "sites": [["Ca", "4a", 0, 0, 0], ["Ca", "4c", 0.2204, 0.25, 0.4923], ["Ge", "4c", 0.4039, 0.25, 0.9303], ["O", "4c", 0.0462, 0.25, 0.7125], ["O", "4c", 0.4072, 0.25, 0.2633], ["O", "8d", 0.1637, 0.5438, 0.2837]], "relaxed_in": "r²SCAN", "starting_structure": "a measured one from the Crystallography Open Database"}, "ground_state": {"method": "r²SCAN", "program": "our DFT code", "energy_above_hull_meV_per_atom": 0, "magnetic_order": "none"}, "notes_on_the_results": {"notes": ["The remaining notes are on the crystal's structure and ground state.", "Learned potentials relaxed some other structures of this formula and put them higher, and DFT didn't calculate them, so one may still be lower."]}, "run_times": {"this_property": ["Our DFT code, r²SCAN single point with Bader charges (28 atoms, 108 k-points): 10 s on 16 vCPUs (AMD EPYC)."]}}